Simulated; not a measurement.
{"formula": "Zr5Ti4Ir4", "space_group": "I4/m", "property": "orbital make-up of the electronic states", "method": {"name": "r²SCAN, with Löwdin's projections of the states", "program": "our DFT code", "known_error": "In our tests on 61 crystals, our DFT code and VASP agreed within 0.05 eV on a centre and 1 point on a share nine times in ten, but another choice of orbitals often changes a share by 10 to 60% of itself, and typically moves a centre by 0.1 eV, or by 0.3 for an early metal's d and 0.7 for a metal's p."}, "notes": ["Our DFT code projects the states on free atoms' orbitals, made orthogonal by Löwdin's method, and our own script averages over energy, so counts and shares are approximate.", "A shell's centre is the mean energy of the middle 80% of its filled states, over all its element's atoms, and its marks are the means around their 10% and 90% points. Its count includes its share of the bonds, so a formally empty shell has one too.", "Energies are from the Fermi level, and states are counted down to −12 eV, or −17 for Zr 4d and Ti 3d. A shell may have gaps between its marks, so its centre is a mean and needn't be a level. Weight in a distant band can pull a mark far out, and the centre too.", "Densities of states are of both spins, and are converged to about 5%, except beside narrow peaks and in dips. Those at the Fermi level are averaged over about 0.1 eV, so beside a steep edge they take in its tail.", "The rest of the states lies in shells that aren't named, such as most elements' outer s, or in no orbital, as between the atoms. Most metals' empty p shells aren't projected on, so their neighbours' counts and shares take in part of that weight.", "These states are calculated without spin–orbit coupling, which would split Ir 5d."], "structure": {"cell": {"a": 10.644, "c": 4.312}, "sites": [["Zr", "2a", 0, 0, 0], ["Zr", "8h", 0.3078, 0.3699, 0], ["Ti", "8h", 0.1017, 0.5817, 0], ["Ir", "8h", 0.0795, 0.2601, 0]], "relaxed_in": "r²SCAN", "starting_structure": "a calculated one from the Alexandria database"}, "values": {"filled_shells": {"Zr 4d": {"electrons_per_atom": 3.0, "centre_eV": -2.18, "lower_mark_eV": -4.4, "upper_mark_eV": -0.4}, "Ti 3d": {"electrons_per_atom": 2.9, "centre_eV": -1.97, "lower_mark_eV": -4.2, "upper_mark_eV": -0.4}, "Ir 5d": {"electrons_per_atom": 7.9, "centre_eV": -3.43, "lower_mark_eV": -4.2, "upper_mark_eV": -2.2}}, "states_at_the_fermi_level_per_eV_per_atom": 0.71, "mean_states_per_eV_per_atom_in_ranges_from_the_fermi_level": {"−1.5 to 0 eV": 0.88, "−0.3 to 0 eV": 0.76, "0 to 0.3 eV": 0.92, "0 to 1.5 eV": 1.12}, "shares_at_the_fermi_level_percent": {"Zr 4d": 40, "Ti 3d": 32, "Ir 5d": 11, "the rest": 17}, "states_at_the_fermi_level_per_eV_per_atom_of_its_element": {"Zr 4d": 0.74, "Ti 3d": 0.74, "Ir 5d": 0.25}}, "ground_state": {"method": "r²SCAN", "program": "our DFT code", "energy_above_hull_meV_per_atom": 69, "magnetic_order": "none"}, "notes_on_the_results": {"notes": ["Within 1.5 eV of the Fermi level the density of states, per eV and atom and averaged over about 0.1 eV, is highest (1.37) at +0.95 eV. Within 1.5 eV of the Fermi level it is lowest (0.41) at −1.40 eV."]}, "run_times": {"this_property": ["Our DFT code, r²SCAN single point with density of states (13 atoms, 9×9×9 k-mesh, 17×17×17 k-mesh for the density of states): 90 s on 16 vCPUs (AMD EPYC)."]}}